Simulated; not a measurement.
{"formula": "TiCu6Zn5", "space_group": "Cmmm", "property": "electric field gradients and quadrupole couplings", "method": {"name": "r²SCAN", "program": "dft", "known_error": "In our tests on 74 crystals, 83 quadrupole couplings of various elements lay typically 10% from the measured ones, and within 25% four times in five, though small ones can be far off."}, "notes": ["The gradients are for atoms at rest. Vzz is the tensor's principal value of largest size. A coupling is the size of eQVzz/h, for the isotope's tabulated quadrupole moment Q (Stone, IAEA, INDC(NDS)-0833, 2021). A site's number counts its element's sites in the structure's order."], "caution": "Some of these results are doubtful; see the notes after them.", "structure": {"cell": {"a": 4.204, "b": 12.516, "c": 5.802}, "sites": [["Ti", "2a", 0, 0, 0], ["Cu", "4l", 0, 0.5, 0.2518], ["Cu", "8n", 0, 0.1709, 0.2548], ["Zn", "2d", 0, 0, 0.5], ["Zn", "4i", 0, 0.3357, 0], ["Zn", "4j", 0, 0.3382, 0.5]], "relaxed_in": "r²SCAN", "starting_structure": "a calculated one from the Alexandria database"}, "values": {"sites": {"Ti": {"Vzz_1e21_V_per_m2": -1.72, "asymmetry": 0.52, "isotope": "49Ti", "quadrupole_coupling_size_MHz": 10.2, "highest_NQR_line_MHz": 2.13}, "Cu1": {"Vzz_1e21_V_per_m2": -0.86, "asymmetry": 0.44, "Vzz_axis": "along c", "isotope": "63Cu", "quadrupole_coupling_size_MHz": 4.58, "highest_NQR_line_MHz": 2.37}, "Cu2": {"Vzz_1e21_V_per_m2": 1.12, "asymmetry": 0.78, "Vzz_axis": "along its bonds to Ti and Zn", "isotope": "63Cu", "quadrupole_coupling_size_MHz": 5.95, "highest_NQR_line_MHz": 3.26}, "Zn1": {"Vzz_1e21_V_per_m2": -5.07, "asymmetry": 0.15, "isotope": "67Zn", "quadrupole_coupling_size_MHz": 15.0, "highest_NQR_line_MHz": 4.47}, "Zn2": {"Vzz_1e21_V_per_m2": 1.73, "asymmetry": 0.22, "isotope": "67Zn", "quadrupole_coupling_size_MHz": 5.1, "highest_NQR_line_MHz": 1.52}, "Zn3": {"Vzz_1e21_V_per_m2": 0.82, "asymmetry": 0.87, "isotope": "67Zn", "quadrupole_coupling_size_MHz": 2.42, "highest_NQR_line_MHz": 0.654}}}, "ground_state": {"method": "r²SCAN", "program": "dft", "energy_above_hull_meV_per_atom": 42, "magnetic_order": "none"}, "notes_on_the_results": {"notes": ["At Cu1, a coarser mesh of k-points changes the gradient by 8%.", "At Cu2, a coarser mesh of k-points changes the gradient by 5%.", "By Löwdin's projections, Cu1's d orbitals hold 9.75 electrons, and dxy + dx²−y² − (dxz + dyz)/2 − dz² is −0.01, with z along the axis of Vzz; Cu2's d orbitals hold 9.79 electrons, and dxy + dx²−y² − (dxz + dyz)/2 − dz² is +0.03, with z along the axis of Vzz. These counts move charge from anions to cations, so they compare only between sites with like neighbours, and to about 0.03 electron. A positive imbalance makes Vzz more positive, but uneven p orbitals, which aren't counted, often outweigh it.", "At Ti, Zn1, Zn2 and Zn3, a coarser mesh of k-points may change the gradient by up to a quarter, or by 0.04 × 10²¹ V/m² where it is small.", "Where the asymmetry is near 1, Vzz's sign and axis say little.", "The remaining notes are on the crystal's structure and ground state.", "The crystal's relaxation began in space group P2/m with 12 atoms in the primitive cell, and ended within 0.03 Å of the higher symmetry of space group Cmmm."]}, "run_times": {"this_property": ["r²SCAN single point with electric field gradients, 2 runs (12 atoms): 19 s (576 k-points) and 24 s (1,200 k-points) on 16 vCPUs (AMD EPYC).", "r²SCAN single point (12 atoms, 576 k-points): 17 s on 16 vCPUs (AMD EPYC).", "Together these used 16 vCPU-minutes."]}}